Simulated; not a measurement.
{"formula": "BaLa2In2", "space_group": "P4/mbm", "property": "magnetic ordering temperature, exchange couplings and magnons", "method": {"name": "r²SCAN linear response, with a classical Monte Carlo", "program": "The DFT code and UppASD 6.0.2"}, "notes": ["The spins are turned slightly, with all the electrons free to relax, and the energy is mapped on E = −Σ J e·e over pairs of unit vectors, so a positive J favours parallel spins.", "The Curie–Weiss temperature is much rougher than an ordering temperature, and can have the wrong sign where couplings compete.", "A coupling's neighbours are the number of such pairs that an atom of its first site has, on average."], "caution": "Some of these results are doubtful; see the notes after them.", "values": {"curie_temperature_K": 19, "mean_field_temperature_K": 22, "curie_weiss_temperature_K": 22, "model_keeps_the_order": true, "magnon_bandwidth_meV": 102, "mean_spins_with_what_they_induce_μB": {"La": 0.15}, "chief_couplings": [{"pair": "La–La", "distance_Å": 3.21, "neighbours": 1, "J_meV": 0.77}, {"pair": "La–La", "distance_Å": 3.67, "neighbours": 2, "J_meV": 0.85}, {"pair": "La–La", "distance_Å": 4.87, "neighbours": 2, "J_meV": 0.13}, {"pair": "La–La", "distance_Å": 7.34, "neighbours": 2, "J_meV": 0.16}, {"pair": "La–La", "distance_Å": 9.15, "neighbours": 8, "J_meV": 0.06}, {"pair": "La–La", "distance_Å": 9.34, "neighbours": 8, "J_meV": 0.04}]}, "structure": {"cell": {"a": 9.657, "c": 3.67}, "sites": [["Ba", "2a", 0, 0, 0], ["La", "4g", 0.1175, 0.6175, 0], ["In", "4h", 0.3231, 0.8231, 0.5]], "relaxed_in": "r²SCAN", "starting_structure": "a calculated one from the Alexandria database"}, "ground_state": {"method": "r²SCAN", "program": "dft", "energy_above_hull_meV_per_atom": 43, "magnetic_order": "ferromagnetic", "kind_of_order_is_decided_in_this_method": false}, "notes_on_the_results": {"notes": ["No d or f shell in it has a moment of over 0.25 μB, so the model takes the atoms with the largest moments for its spins. Such moments needn't act as rigid spins, so its temperatures may be far off.", "In this calculation it is a metal.", "All of one atom's couplings add up to: La +5.68 meV. The model fades them out between 12 and 24 Å, and each sum is of the faded ones, though the chief couplings are given whole. Couplings that aren't listed change these sums markedly.", "In the model this order is stable against every small turn, so no spiral, canting or other order lies lower.", "Moments this small change their size as they turn, which the model leaves out, so the temperatures may be wrong by a factor of two or more.", "The magnons are from linear spin-wave theory without anisotropy, and the stiffness D of ħω = Dq² is 757 meV Å². That is an exchange stiffness A of 0.54 pJ/m. But the long waves depend too much on distant couplings for that to be given as a value. The higher magnons would be broadened by the electrons' spin flips. The model holds these small moments at a fixed size, so its magnons may be far off.", "The response is on a k-mesh of 256 points, with a smearing of 0.1 eV.", "A metal's distant couplings converge slowly. In our test on 142 metals of up to 16 atoms, by the force theorem, a k-mesh 1.5 times as fine, with the couplings faded out by 36 Å, changed the mean-field temperature by a median 1%. It changed those stiffnesses and magnon speeds that we would give as values by a median 3%, and one in ten by over 14%, and it reversed the order's stability against small turns in 9 of the metals.", "The remaining notes are on the crystal's structure and ground state.", "The magnetic order is undecided, since the lowest states are too close to rank with confidence. DFT often gives a metal weak moments that the real one lacks, so this one's may not be real."]}, "run_times": {"this_property": ["r²SCAN single point (10 atoms, 40 k-points, spin-polarised, light settings): 17 s on 4 vCPUs (AMD EPYC).", "r²SCAN single point with exchange couplings (10 atoms, 256 k-points, spin-polarised): 6.5 min on 16 vCPUs (Intel Xeon).", "UppASD, classical Heisenberg Monte Carlo temperature scan with the model's ground state and spin waves (4 spins and 1,362 couplings per cell, supercells of some thousands of spins): 8.3 min on 2 vCPUs (AMD EPYC).", "Together these used 2.0 vCPU-hours."]}}